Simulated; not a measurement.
{"formula": "Rb2CuTaSe4", "space_group": "Fddd", "property": "point defect", "of": {"defect": "interstitial H"}, "method": {"name": "HSE06 supercell at one k-point, with the atoms held where r²SCAN+rVV10 left them after a search in PBEsol, and corrected for its size", "program": "VASP 6.6.1, with our DFT code for the band gap and the permittivities, and pydefect 0.10.1 for the correction", "known_error": "Hydrogen's levels were 0.09 eV from measured ones on average in eight semiconductors; it binds localised holes less deeply than our study in r²SCAN, by up to 2 eV in the widest gaps."}, "notes": ["Charges from +1 to −1 were calculated, in a supercell of 48 atoms whose images lie 11.0 Å apart. There, at one mean-value k-point, away from Γ, VASP relaxed eleven defect structures with PBEsol, and then, with r²SCAN+rVV10, the best at each charge that the defect held. A relaxation stops, often at its first step in the second functional, once it is predicted to gain under 4 meV more in the first or 8 meV in the second, and that gain is counted. One that runs out of steps may have up to 50 meV left. The size correction (after Kumagai and Oba) uses a static permittivity of 6.3 to 7.5 by axis.", "Only its likeliest places were calculated, so a lower one may have been missed. Only the nearest neighbours are listed, so longer bonds may be left out.", "The remaining notes are on the crystal's structure and ground state.", "r²SCAN+rVV10 puts Cu's and Ag's filled d levels too high, so such a compound's gap is typically 0.6 to 1.1 eV too narrow, and can close."], "caution": "Some of these results are doubtful; see the notes after them.", "structure": {"origin_choice": 2, "cell": {"a": 5.737, "b": 13.816, "c": 24.436}, "sites": [["Rb", "16g", 0.125, 0.125, 0.4457], ["Cu", "8a", 0.125, 0.125, 0.125], ["Ta", "8b", 0.125, 0.125, 0.625], ["Se", "32h", 0.1198, 0.2747, 0.9314]], "relaxed_in": "r²SCAN+rVV10", "starting_structure": "a measured one from the Crystallography Open Database"}, "values": {"host_band_gap_eV": 2.91, "stable_charges": [1, -1], "transition_levels": [{"charges": "+1/-1", "above_valence_band_eV": 1.5, "below_conduction_band_eV": 1.41}]}, "ground_state": {"method": "r²SCAN+rVV10", "program": "our DFT code", "energy_above_hull_meV_per_atom": 0, "magnetic_order": "none"}, "notes_on_the_results": {"notes": ["VASP then ran HSE06 on four of the defect's structures and on the perfect cell, with the atoms held. Those are the states that were stable in r²SCAN or might become so, and the hybrid hasn't tested any other charge. The valence-band top is the perfect cell's highest level, moved by r²SCAN's step from its k-point to the true top, and the gap of 2.9 eV is HSE06's by our DFT code. These values leave out spin–orbit coupling, which narrows the ground state's gap by 0.04 eV.", "As the Fermi level rises through the gap, the defect's charge goes from +1 to −1. (+1/−1) lies 1.50 eV above the valence-band top and 1.41 eV below the conduction-band bottom. It takes more than one electron at once (negative U), and there the charge 0 lies 0.18 eV higher.", "Counting from the valence-band top, the study from r²SCAN+rVV10's energies, in the same gap, has (+1/0) unsettled at 1.30 eV; (0/−1) at 1.51 eV. That study's energy at a charge of 0 isn't plain r²SCAN's, whose self-interaction tends to spread a carrier. The trapped hole's energy is taken from its orbital, as calculated in the same structure without that carrier.", "At a charge of +1, it has 1 Se at 1.52 Å. At a charge of −1, it has 1 Ta at 1.80 Å and 1 Rb at 2.66 Å.", "With self-interaction taken out, the study in r²SCAN traps a hole 1.51 eV from the valence-band top, at a charge of 0. Methods can differ by half an eV or more on such a carrier, even on one structure.", "HSE06 often makes so wide a gap too narrow, by a few tenths of an eV or, in the widest, by over 2 eV, so levels may lie further from one edge or both than is given, and one just inside the true gap may be missed."]}, "run_times": {"this_property": ["Our DFT code, r²SCAN single point, 2 runs (16 atoms): 17 s (20 k-points) and 29 s (80 k-points) on 4 vCPUs (AMD EPYC).", "Our DFT code, r²SCAN single point with band energies, 2 runs (16 atoms, 20 k-points): 12 s (bands at 27 k-points) and 17 s (bands at 64 k-points) on 16 vCPUs (AMD EPYC).", "Our DFT code, HSE06 single point with band energies (16 atoms, 24 k-points, bands at 4 k-points): 3.4 min on 16 vCPUs (Intel Xeon).", "Our DFT code, r²SCAN single point with band energies (16 atoms, 75 k-points, bands at 4 k-points): 32 s on 4 vCPUs (Intel Xeon).", "Our DFT code, r²SCAN DFPT Γ-point phonons, permittivity and Born charges with their ground state (16 atoms, 40 k-points, further k-points of its own for the field's response): 76 s on 16 vCPUs (Intel Xeon).", "pydefect, finite-size charge corrections, 20 runs: 1 to 4 s each on 4 vCPUs (AMD EPYC), summing to 55 s.", "Its runs, timed or not, include those on the perfect crystal, and the semilocal search for the defect's structures."]}}